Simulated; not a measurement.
{"formula": "La2MnSnO6", "space_group": "R-3", "property": "magnetic ordering temperature, exchange couplings and magnons", "method": {"name": "r²SCAN+U (U = 1.7 eV on Mn) fit to collinear orders' energies, with a classical Monte Carlo", "program": "The DFT code and UppASD 6.0.2", "known_error": "On oxides and fluorides with a U it was mostly too low, and came within a quarter of the measured ordering temperature for 7 of 9 in our first test but only 1 of 11 in a second, where it gave 0.1 to 2 times the measured one, and it was far too high for a ferromagnetic iodide."}, "notes": ["The couplings are from the energies of collinear orders, with the relaxed crystal held. 12 runs were made, in cells of up to 40 atoms. The k-meshes have 16 to 36 points.", "The Curie–Weiss temperature is much rougher than an ordering temperature, and can have the wrong sign where couplings compete.", "A coupling's neighbours are the number of such pairs that an atom of its first site has, on average.", "With the same couplings, quantum spins S would have mean-field and Curie–Weiss temperatures (S + 1)/S times as large as these classical ones.", "With a U the couplings and magnons may still be too strong. Classical spins order too low, which can hide that in the temperature.", "The values leave out spin–orbit coupling.", "The remaining notes are on the crystal's structure and ground state.", "In our tests on oxides of divalent Mn or Ni, the gap in r²SCAN with a U was mostly too narrow, by up to 1.8 eV.", "r²SCAN+U can choose the wrong magnetic order, or give one to a crystal that really has none."], "caution": "Some of these results are doubtful; see the notes after them.", "values": {"neel_temperature_K": 6.0, "mean_field_temperature_K": 16, "curie_weiss_temperature_K": -45, "model_keeps_the_order": true, "magnon_bandwidth_meV": 3.2, "fastest_magnon_speed_km_per_s": 2.0, "mean_spins_with_what_they_induce_μB": {"Mn": 5.0}, "chief_couplings": [{"pair": "Mn–Mn", "distance_Å": 5.7, "neighbours": 6, "spins": "67% opposed", "J_meV": -1.11}, {"pair": "Mn–Mn", "distance_Å": 5.81, "neighbours": 6, "spins": "67% opposed", "J_meV": -0.85}, {"pair": "Mn–Mn", "distance_Å": 8.14, "neighbours": 6, "spins": "parallel", "J_meV": 0.04}]}, "structure": {"cell": {"a": 5.813, "c": 13.836}, "sites": [["La", "6c", 0, 0, 0.2534], ["Mn", "3a", 0, 0, 0], ["Sn", "3b", 0, 0, 0.5], ["O", "18f", 0.0141, 0.4136, 0.2507]], "relaxed_in": "r²SCAN+U (U = 1.7 eV on Mn)", "starting_structure": "a calculated one from the Alexandria database"}, "ground_state": {"method": "r²SCAN+U", "program": "dft", "energy_above_hull_meV_per_atom": 20, "magnetic_order": "antiferromagnetic"}, "notes_on_the_results": {"notes": ["They are fitted to E = −Σ J e·e over pairs of unit vectors, so a positive J favours parallel spins. There are 3 couplings, out to 8.1 Å, which take in those of longer bonds. The fit misses the energies by 0.02 meV per spin, where those energies span 7.9 meV per spin.", "All of one atom's couplings add up to: Mn +4.20 meV. In such a sum each counts as positive where it favours this order. In the model, parallel spins lie 7.9 meV per spin above this order, with the structure held.", "Cooled in UppASD, the model ends in a spiral or canted state, under 0.01 meV per spin below this order. That gain is only 0.1% of the cooled state's energy. In that state the Mn–Mn pairs at 5.70 Å that are parallel in this order have a mean cosine of +0.77, and the Mn–Mn pairs at 5.70 Å that are opposed in this order have a mean cosine of −0.94. That is so near to this order that it counts as the same.", "Couplings that oppose this order cancel 48% of those that favour it. The Monte Carlo's figure is sensitive to errors in that share.", "The magnons are from linear spin-wave theory without anisotropy. The long waves' speed in the slowest direction couldn't be settled."]}, "run_times": {"this_property": ["r²SCAN+U single point, 10 runs (spin-polarised): from 6 s (20 atoms, 36 k-points) to 14 s (40 atoms, 16 k-points) on 16 vCPUs (AMD EPYC), summing to 1.7 min.", "r²SCAN+U single point, 2 runs (20 atoms, 32 k-points, spin-polarised): 12 s each on 4 vCPUs (AMD EPYC).", "UppASD, classical Heisenberg Monte Carlo temperature scan with the model's ground state and spin waves (2 spins and 18 couplings per cell, supercells of some thousands of spins): 29 s on 16 vCPUs (AMD EPYC).", "Together these used 37 vCPU-minutes."]}}